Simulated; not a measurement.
{"formula": "Rb3Mn4F12", "space_group": "Im-3m", "property": "magnetocrystalline anisotropy and orbital moments", "method": {"name": "r²SCAN with spin–orbit coupling, by second variation with a local stand-in for r²SCAN's exchange–correlation kernel in the spins' response", "program": "dft", "known_error": "On 20 ferromagnetic metals in our tests, given their measured structures and orders, it had the measured easy direction for 15 and the anisotropy constant within a factor of two for 10, but another order can reverse its sign."}, "notes": ["The finest k-mesh has 216 points, with 159 empty bands and a smearing of 0.1 eV.", "By its cubic symmetry the crystal has no anisotropy of second order.", "The remaining notes are on the crystal's structure and ground state.", "r²SCAN+U can choose the wrong magnetic order, or give one to a crystal that really has none."], "caution": "The crystal's structure or ground state is in some doubt; see the notes after the results.", "values": {"anisotropy_constant_MJ_per_m3": null}, "structure": {"cell": {"a": 8.307}, "sites": [["Rb", "6b", 0, 0.5, 0.5], ["Mn", "8c", 0.25, 0.25, 0.25], ["F", "24h", 0, 0.2552, 0.2552]], "relaxed_in": "r²SCAN+U (U = 1.7 eV on Mn)", "starting_structure": "a calculated one from the Alexandria database"}, "ground_state": {"method": "r²SCAN+U", "program": "dft", "energy_above_hull_meV_per_atom": 14, "magnetic_order": "ferromagnetic"}, "notes_on_the_results": {"notes": ["None of the figures below is given as a value, since it is an oxide or a halide that comes out as a metal, which is often false and then spoils the anisotropy.", "Spin–orbit coupling is added to the collinear state by second variation. In r²SCAN the spin moments within atomic spheres are Mn 4.07, F 0.05 μB. This calculation leaves out the U, so its moments and gap differ from the ground state's. The net spin moment gives μ₀M = 0.77 T.", "Orbital moments within atomic spheres, in second variation, with the spins along a, and positive where parallel to the atom's spin: Mn −0.007 μB.", "The remaining notes are on the crystal's structure and ground state.", "The crystal comes out as a metal with its U, which suits insulators: a U favours moments, and an order of charges or orbitals that would open a gap can be missed."]}, "run_times": {"this_property": ["r²SCAN single point with force-theorem magnetic anisotropy (19 atoms, 6×6×6 k-mesh, spin-polarised): 34 s on 16 vCPUs (Intel Xeon)."]}}